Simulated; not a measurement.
{"formula": "GaGeAsS", "space_group": "P3m1", "property": "Seebeck coefficient against doping and temperature", "of": {"carriers": "electrons"}, "method": {"name": "Boltzmann equation at a constant relaxation time, on r²SCAN's bands with spin–orbit coupling and without rVV10", "program": "The DFT code and BoltzTraP2 26.3.1", "known_error": "In our only tests with gaps over 1 eV in r²SCAN, on three oxides and TiCoSb, whose gaps reach 2.2 eV, it fell short of all 14 measured coefficients, typically by a third."}, "notes": ["BoltzTraP2 interpolated the bands from 368 k-points that symmetry leaves distinct, and misses further points near the edges by about 1 meV.", "Each mass is that of one parabolic band with as many electrons and the same conductivity or Seebeck coefficient.", "The values without an axis are for grains of all orientations side by side.", "While one sign of carrier conducts, the coefficient depends on how the relaxation time changes with energy, and not on its length. The second set of values has scattering in proportion to the density of states, which in doped crystals missed measurements by more, nearly always falling short, and sometimes had the wrong sign.", "Doping only moves the Fermi level in the static crystal's bands, which is crude at 10²¹ per cm³. Phonon drag and polarons are left out, and whether the crystal can be so doped or so heated isn't calculated.", "The remaining notes are on the crystal's structure and ground state.", "The gap in r²SCAN+rVV10 is typically 20 to 30% too narrow, by our tests."], "caution": "Some of these results are doubtful; see the notes after them.", "structure": {"cell": {"a": 3.701, "c": 7.781}, "sites": [["Ga", "1a", 0, 0, 0], ["Ge", "1a", 0, 0, 0.3117], ["As", "1b", "1/3", "2/3", 0.4587], ["S", "1c", "2/3", "1/3", 0.8719]], "relaxed_in": "r²SCAN+rVV10", "starting_structure": "a calculated one from the Alexandria database"}, "values": {"net_doping_per_cm3": [1e+18, 1e+19, 1e+20, 1e+21], "seebeck_coefficient_microvolt_per_K": {"300 K": [-502, -308, -146, -52], "600 K": [-625, -428, -242, -96], "900 K": [-681, -494, -300, -131]}, "seebeck_coefficient_with_scattering_by_density_of_states_microvolt_per_K": {"300 K": [-428, -234, -68, -27], "600 K": [-531, -335, -152, -56], "900 K": [-579, -405, -216, -83]}, "seebeck_coefficient_by_axis_microvolt_per_K": {"a": {"300 K": [-502, -308, -145, -56], "600 K": [-627, -430, -244, -100], "900 K": [-691, -497, -304, -135]}, "c": {"300 K": [-502, -308, -148, -42], "600 K": [-621, -424, -237, -83], "900 K": [-653, -484, -290, -119]}}, "conductivity_over_relaxation_time_1e18_per_ohm_m_s": {"300 K": [0.095, 0.94, 8.9, 67], "600 K": [0.082, 0.81, 7.8, 63], "900 K": [0.073, 0.72, 7.0, 60]}, "conductivity_over_relaxation_time_by_axis_1e18_per_ohm_m_s": {"a": {"300 K": [0.1, 1.0, 9.5, 73], "600 K": [0.088, 0.87, 8.4, 70], "900 K": [0.079, 0.78, 7.6, 67]}, "c": {"300 K": [0.081, 0.8, 7.6, 54], "600 K": [0.069, 0.69, 6.6, 50], "900 K": [0.06, 0.59, 5.7, 46]}}, "undoped_seebeck_coefficient_microvolt_per_K": {"600 K": -170, "900 K": -124}, "undoped_seebeck_coefficient_with_scattering_by_density_of_states_microvolt_per_K": {"600 K": 233, "900 K": 248}, "undoped_seebeck_coefficient_by_axis_microvolt_per_K": {"a": {"600 K": -779, "900 K": -542}, "c": {"600 K": 408, "900 K": 292}}, "undoped_conductivity_over_relaxation_time_1e18_per_ohm_m_s": {"600 K": 0.00015, "900 K": 0.011}, "undoped_conductivity_over_relaxation_time_by_axis_1e18_per_ohm_m_s": {"a": {"600 K": 0.00011, "900 K": 0.0085}, "c": {"600 K": 0.00023, "900 K": 0.017}}, "undoped_carriers_of_each_sign_per_cm3": {"600 K": 1000000000000000.0, "900 K": 8.6e+16}, "fermi_level_above_the_conduction_band_bottom_eV": {"300 K": [-0.08, -0.02, 0.07, 0.23], "600 K": [-0.23, -0.11, 0.02, 0.22], "900 K": [-0.41, -0.23, -0.05, 0.19]}, "conductivity_mass_in_electron_masses": {"300 K": [0.3, 0.3, 0.32, 0.42], "600 K": [0.34, 0.35, 0.36, 0.44], "900 K": [0.39, 0.39, 0.4, 0.47]}, "seebeck_mass_in_electron_masses": {"300 K": [1.1, 1.1, 1.3, 1.8], "600 K": [1.4, 1.4, 1.5, 1.7], "900 K": [1.5, 1.6, 1.6, 1.7]}, "highest_power_factor_over_relaxation_time_1e10_W_per_m_K2_s": {"300 K": 23, "600 K": 64, "900 K": 100}, "doping_at_that_power_factor_per_cm3": {"300 K": 4e+20, "600 K": 5e+20, "900 K": 7e+20}, "seebeck_coefficient_at_that_power_factor_microvolt_per_K": {"300 K": -89, "600 K": -135, "900 K": -151}, "with_a_coefficient_of_at_least_100_microvolt_per_K": {"highest_power_factor_over_relaxation_time_1e10_W_per_m_K2_s": {"300 K": 23}, "doping_at_that_power_factor_per_cm3": {"300 K": 3e+20}, "seebeck_coefficient_at_that_power_factor_microvolt_per_K": {"300 K": -101}}, "gap_of_these_bands_eV": 1.15}, "ground_state": {"method": "r²SCAN+rVV10", "program": "dft", "energy_above_hull_meV_per_atom": 42, "magnetic_order": "none"}, "notes_on_the_results": {"notes": ["The undoped crystal's own electrons and holes change the coefficient by 10 μV/K or more up to 10¹⁸ per cm³ at 900 K, and the second set's often at heavier doping and lower temperature too. Those values hang on the gap, and on giving electrons and holes the same relaxation time. r²SCAN usually makes a gap too narrow. HSE06 gives these bands a gap of 1.50 eV.", "The bands have a gap of 1.15 eV, against a gap of 1.18 eV without spin–orbit coupling.", "Within 0.3 eV of their bottom, the conduction bands have minima at M (3 valleys), at A (one valley, 0.01 eV higher) and at L (3 valleys, 0.09 eV higher). Valleys with a barrier of under 15 meV between them count as one.", "The undoped values hang on the gap, and the coefficient above all on the assumption that electrons and holes have the same relaxation time. At 600 and 900 K the two sets disagree even in its sign, so the bands alone don't settle it. At 600 and 900 K they hold only for a perfect crystal, since a real one's defects can outnumber so few carriers. At 600 K the coefficient can be tens of μV/K off, since the sums count no state over 18 kT from the Fermi level. At 300 K the gap is too wide for the sums to give them.", "The highest power factor is sought among the dopings of 10¹⁷ to 10²¹ per cm³ that give the coefficient the carriers' own sign, and leave the Fermi level within 0.5 eV of the gap. At 300 K its coefficient is under 100 μV/K in size, so the carriers' own conduction of heat would leave a poor thermoelectric."]}, "run_times": {"this_property": ["r²SCAN single point, 2 runs (4 atoms): 5 s (108 k-points) and 8 s (500 k-points) on 4 vCPUs (AMD EPYC).", "r²SCAN single point with band energies, 3 runs (4 atoms, 108 k-points): from 6 s (bands at 8 k-points) to 8 s (bands at 15 k-points) on 4 vCPUs (AMD EPYC), summing to 22 s.", "r²SCAN+SOC single point with band energies (4 atoms, 108 k-points, bands at 58 k-points): 14 s on 4 vCPUs (AMD EPYC).", "r²SCAN+SOC single point with band energies, 2 runs (4 atoms, 108 k-points): 11 s (bands at 171 k-points) and 14 s (bands at 175 k-points) on 16 vCPUs.", "BoltzTraP2, band interpolation and Boltzmann transport (4 atoms, 12 bands, 368 irreducible k-points): 9 s on 4 vCPUs (AMD EPYC).", "BoltzTraP2, band interpolation and search for valleys (4 atoms, 12 bands, 368 irreducible k-points): 5 s on 4 vCPUs (AMD EPYC).", "Together these used 11 vCPU-minutes."]}}